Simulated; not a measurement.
{"material": "amorphous TiO₂", "defect": "interstitial H", "method": "These results are calculated by density functional theory, in the hybrid HSE06 unless a key names another functional. The film is modelled by 6 periodic cells, with no surface, which were chosen from 8 for a low energy and a wide gap. First the learned potential PET-MAD-S 1.6 quenched them from the melt at about 50 K/ps, with springs to keep hot anions from pairing. r²SCAN then aged each by keeping whichever of over 100 local disturbances lowered it, and r²SCAN+rVV10 relaxed it to zero stress. Plain r²SCAN then relaxed its atoms once more. Each site is a random hollow of a cell. The film only relaxes about the defect, and isn't melted or annealed with it, so an impurity that was there during growth may be bonded otherwise. The search can move the defect by a bond or more, and to another place at each charge. Our plane-wave PAW DFT code relaxed each charge at fixed volume and spin, first in r²SCAN (500 eV) from distorted starts and from the neighbouring charges' structures, and then in HSE06 (450 eV) from the best of those, at Γ. Spin–orbit coupling and zero-point motion are left out. Charged cells have Kumagai and Oba's correction, and vertical levels that of Gake et al., both in our own code, with the film's dielectric constants from perturbation theory in r²SCAN, at Γ in one to three of its cells. A carrier that is trapped away from the defect gets a point charge of its own, even in a neutral cell. Where such a neutral has one pair and no spin, the defect's point charge is shifted by the dipole of the ions' moves. With a distant carrier the correction is rough, and can be off by more than the error stated below.", "known_error": "In our tests, mostly on vacancies, H and main-group guests in oxides and nitrides, a site's thermodynamic level in HSE06 moved by 0.05 eV in VASP at the same structures (root mean square), by 0.2 in a cell four times as large, and by 0.2 with 60% more starts, which moved a mean of six sites by 0.1. Most hardly moved, and a few by 1 eV or more. Those starts moved HSE06's vertical levels by 0.4 eV, and formation energies in both HSE06 and r²SCAN by 0.2, apart from two sites in Si₃N₄. Where we compared them, HSE06's gaps of such cells lay from about 1.5 eV under measured ones (SiO₂ and AlN) to about 1 over (Nb₂O₅), so whether a level near an edge is in a real film's gap isn't settled.", "check_against_measurements": "In HSE06, eleven vertical levels in amorphous oxides were 0.9 eV from measured absorption, photoemission and detrapping energies (root mean square), which misses our bar of 0.6, though an absorption also has the attraction that these leave out. The error in a change was 1.2 eV, against 2.1 for predicting none. HSE06's thermodynamic levels in two silicate glasses failed against redox potentials in melts: under 80% of pairs were in order, and changes were worse than predicting none. A melt compensates each charge and these cells don't, and the errors follow the defect's charge, by about 1 eV for each unit.", "definitions": "A level is the Fermi level at which two relaxed charges are equal in energy, whatever barrier lies between them. A vertical level keeps the atoms of its first charge, and has no attraction between electron and hole. Each method's edges are its own highest filled and lowest empty levels of the same cell with nothing added. They can be tail states, and they and the film's own traps can lie on the miscoordinated atoms that a fast quench leaves. U is the level at which a charge gains an electron less that at which it loses one. It is given only at sites where every carrier is on or beside the defect, so its mean needn't be the difference of the mean levels. A carrier counts as spread if under about half of it lies in a sphere of 15 atoms' volume. So small a cell can't hold a shallow, hydrogen-like state. A state with no unpaired electron is spin-restricted. Each method has its own state of each charge, which is the lowest that it found before any correction, except that one with a spread carrier has to be 0.7 eV lower to count, and one with a carrier trapped elsewhere 0.5 eV. Charges that weren't tried can be lower, as the film itself can trap further carriers. A bond is any contact within 0.45 Å of the covalent radii's sum that no third atom bridges at over 80°. But two cations, or two anions, that have two N or O neighbours in common count as bonded only if they share a filled orbital near the gap. Formation energies have the Fermi level at the method's own valence edge, and exchange atoms with H₂ molecules. They leave out what the glass itself gained, where undoing the defect shows a gain. An atom's spin or share is that in its Voronoi cell. Where a state lists contacts between the film's cations, two that have an N or O neighbour in common appear only if they share a filled orbital near the gap. A real bond can be missing from that list.", "charges_tried": ["+1", "0", "−1"], "site": "5 of 12", "place_angstrom": [1.55, 4.52, 7.99], "the_host_cells_atoms_by_number_of_bonds_in_r2scan": {"O": {"2": 16, "3": 49, "4": 7}, "Ti": {"5": 12, "6": 21, "7": 3}}, "structure_before_relaxing_made_from_the_r2scan_host": {"lattice_angstrom": [[10.598, 0.088, -0.123], [0.089, 10.547, -0.091], [-0.128, -0.089, 11.126]], "positions_angstrom": {"O1": [3.13, 9.48, 5.54], "O2": [3.75, 8.34, 9.42], "O3": [0.63, 1.91, 8.08], "O4": [7.34, 2.26, 3.4], "O5": [7.53, 2.37, 9.15], "O6": [6.27, 10.16, 5.37], "O7": [8.81, 9.53, 0.02], "O8": [8.12, 7.13, 4.63], "O9": [8.92, 0.26, 5.01], "O10": [9.63, 1.46, 10.42], "O11": [5.44, 4.07, 9.72], "O12": [1.95, 5.38, 2.14], "O13": [6.67, 7.08, 6.96], "O14": [5.39, 8.2, 3.67], "O15": [3.64, 4.04, 0.66], "O16": [0.79, 0.66, 3.8], "O17": [9.02, 5.43, 6.49], "O18": [6.1, 1.52, 6.97], "O19": [10.34, 7.64, 5.94], "O20": [7.91, 5.31, 10.35], "O21": [2.17, 3.1, 3.22], "O22": [5.11, 6.12, 11.08], "O23": [2.23, 6.89, 5.01], "O24": [5.13, 3.42, 3.04], "O25": [3.52, 4.98, 4.67], "O26": [7.21, 5.79, 2.03], "O27": [8.35, 9.03, 6.47], "O28": [0.64, 10.0, 6.58], "O29": [6.01, 10.56, 2.42], "O30": [3.5, 0.93, 7.66], "O31": [9.66, 4.08, 8.82], "O32": [0.9, 4.98, 6.38], "O33": [2.56, 6.31, 10.87], "O34": [4.18, 6.16, 2.51], "O35": [1.37, 2.35, 0.89], "O36": [4.38, 1.67, 1.07], "O37": [5.25, 1.43, 9.38], "O38": [9.12, 7.21, 8.45], "O39": [0.69, 5.95, 9.11], "O40": [3.6, 5.98, 8.48], "O41": [7.16, 1.04, 0.64], "O42": [3.0, 0.09, 2.86], "O43": [9.89, 7.13, 0.0], "O44": [0.43, 8.78, 4.14], "O45": [6.05, 5.76, 4.3], "O46": [0.76, 10.27, 1.14], "O47": [2.78, 3.23, 9.5], "O48": [1.81, 7.35, 7.38], "O49": [5.58, 9.85, 10.35], "O50": [8.08, 4.43, 4.51], "O51": [7.53, 10.13, 8.44], "O52": [6.28, 7.63, 9.26], "O53": [3.29, 3.84, 7.0], "O54": [4.33, 6.8, 6.23], "O55": [10.52, 4.6, 0.42], "O56": [8.95, 1.49, 7.19], "O57": [2.75, 0.55, 10.2], "O58": [6.61, 8.27, 1.22], "O59": [4.0, 8.55, 0.94], "O60": [9.91, 2.73, 2.27], "O61": [2.97, 8.24, 3.13], "O62": [1.12, 8.0, 1.58], "O63": [0.93, 8.61, 9.83], "O64": [8.27, 8.79, 3.0], "O65": [1.73, 1.91, 5.9], "O66": [6.5, 4.29, 7.0], "O67": [9.08, 0.44, 2.24], "O68": [4.9, 9.3, 7.54], "O69": [9.97, 2.68, 5.0], "O70": [6.81, 3.5, 1.24], "O71": [4.1, 1.34, 4.84], "O72": [-0.13, 4.94, 3.57], "Ti73": [7.53, 0.26, 6.55], "Ti74": [-0.62, 4.42, 5.19], "Ti75": [2.81, 5.58, 6.51], "Ti76": [0.62, 4.04, 2.14], "Ti77": [2.39, 1.54, 4.17], "Ti78": [2.83, 2.16, 11.14], "Ti79": [10.36, 1.41, 0.96], "Ti80": [6.63, 4.93, 0.08], "Ti81": [4.56, 0.14, 6.1], "Ti82": [7.0, 7.32, 3.13], "Ti83": [5.91, 1.85, 1.92], "Ti84": [4.88, 7.5, 7.9], "Ti85": [9.0, 1.65, 3.63], "Ti86": [9.2, 8.66, 4.8], "Ti87": [9.77, 5.48, 10.18], "Ti88": [9.52, 2.36, 8.8], "Ti89": [4.16, 10.36, 9.14], "Ti90": [2.43, 2.4, 7.66], "Ti91": [1.58, 8.54, 5.8], "Ti92": [3.72, 4.79, 10.17], "Ti93": [6.8, 0.66, 9.95], "Ti94": [6.84, 4.29, 3.14], "Ti95": [7.78, 9.87, 1.47], "Ti96": [1.46, 9.57, 2.8], "Ti97": [2.67, 6.98, 1.54], "Ti98": [10.57, 8.75, 0.02], "Ti99": [10.46, 6.39, 7.28], "Ti100": [7.19, 5.58, 5.88], "Ti101": [4.5, 9.42, 2.48], "Ti102": [0.01, 1.09, 6.36], "Ti103": [2.07, 7.3, 9.3], "Ti104": [7.72, 8.19, 8.07], "Ti105": [3.97, 6.92, 4.31], "Ti106": [6.11, 2.94, 8.19], "Ti107": [3.55, 4.41, 2.94], "Ti108": [5.35, 7.99, 10.91], "H109": [1.55, 4.52, 7.99]}}, "gap_in_hse06_ev": 4.22, "gap_in_r2scan_ev": 2.98, "levels": [{"charges": "+1/0", "above_valence_edge_in_hse06_ev": 3.4, "below_conduction_edge_in_hse06_ev": 0.82, "above_valence_edge_in_r2scan_ev": 3.07, "notes_on_hse06": ["Here the spin changes on the atoms beside the H, and hardly on the H itself."]}, {"charges": "0/−1", "above_valence_edge_in_hse06_ev": 3.68, "below_conduction_edge_in_hse06_ev": 0.53, "above_valence_edge_in_r2scan_ev": 2.61, "notes_on_hse06": ["Here a carrier lies mainly on the film's atoms beyond the defect's first neighbours at charge −1, in a trap that the film has anyway or that the defect made."]}], "vertical_levels": [{"from_charge": "0", "to_charge": "+1", "above_valence_edge_in_hse06_ev": 2.49, "below_conduction_edge_in_hse06_ev": 1.73}], "states_in_hse06": [{"charge": "+1", "unpaired_electrons": 0, "carriers": "on or beside the defect", "lowest_of_the_charges_tried_at_fermi_levels": "below 3.40 eV", "formation_energy_in_hse06_ev": -3.51, "formation_energy_in_r2scan_ev": -2.73, "correction_included_in_hse06_ev": 0.07, "bonds_of_the_added_H": "O at 0.97 Å", "unpaired_electrons_tried_in_either_method": [0], "starts": {"HSE06": 1, "r²SCAN": 23}, "largest_force_ev_per_angstrom": 0.039, "relaxed_positions_of_atoms_that_moved_over_0.15_angstrom": {"O53": [3.43, 3.76, 6.93], "O71": [4.05, 1.43, 4.96], "Ti90": [2.36, 2.29, 7.73], "H109": [3.78, 3.46, 6.07]}}, {"charge": "0", "unpaired_electrons": 1, "carriers": "on or beside the defect", "lowest_of_the_charges_tried_at_fermi_levels": "above 3.40 eV and below 3.68 eV", "formation_energy_in_hse06_ev": -0.11, "formation_energy_in_r2scan_ev": 0.35, "bonds_of_the_added_H": "O at 0.97 Å", "atoms_with_most_spin": [{"atom": "Ti75", "spin": 0.82, "from_the_added_atom_angstrom": 2.5, "bonds": "O at 2.01, O at 2.04, O at 2.10, O at 2.15, O at 2.16, O at 2.16, O at 2.20 Å"}], "other_minima": [{"uncorrected_energy_over_this_in_hse06_ev": 0.33, "unpaired_electrons": 1}], "unpaired_electrons_tried_in_either_method": [1], "starts": {"HSE06": 3, "r²SCAN": 41}, "largest_force_ev_per_angstrom": 0.036, "relaxed_positions_of_atoms_that_moved_over_0.15_angstrom": {"O53": [3.53, 3.7, 6.97], "O71": [4.05, 1.41, 4.97], "Ti90": [2.38, 2.29, 7.74], "H109": [3.83, 3.41, 6.1]}}, {"charge": "−1", "unpaired_electrons": 2, "carriers": "some trapped elsewhere in the film", "lowest_of_the_charges_tried_at_fermi_levels": "above 3.68 eV", "formation_energy_in_hse06_ev": 3.57, "formation_energy_in_r2scan_ev": 2.96, "correction_included_in_hse06_ev": 0.0, "bonds_of_the_added_H": "O at 0.97 Å", "atoms_with_most_spin": [{"atom": "Ti75", "spin": 0.83, "from_the_added_atom_angstrom": 2.5, "bonds": "O at 2.00, O at 2.04, O at 2.10, O at 2.15, O at 2.16, O at 2.17, O at 2.20 Å"}, {"atom": "Ti94", "spin": 0.8, "from_the_added_atom_angstrom": 4.3, "bonds": "O at 1.93, O at 1.98, O at 2.03, O at 2.11, O at 2.12, O at 2.14 Å"}], "other_minima": [{"uncorrected_energy_over_this_in_hse06_ev": 0.41, "unpaired_electrons": 0}, {"uncorrected_energy_over_this_in_hse06_ev": 0.49, "unpaired_electrons": 0}, {"uncorrected_energy_over_this_in_hse06_ev": 1.0, "unpaired_electrons": 0, "carriers": "on or beside the defect"}], "unpaired_electrons_tried_in_either_method": [0, 2], "starts": {"HSE06": 5, "r²SCAN": 33}, "largest_force_ev_per_angstrom": 0.019, "relaxed_positions_of_atoms_that_moved_over_0.15_angstrom": {"O18": [6.28, 1.67, 6.94], "O24": [5.04, 3.3, 2.97], "O53": [3.52, 3.7, 6.97], "O71": [4.03, 1.4, 4.99], "Ti81": [4.42, -0.01, 6.07], "Ti90": [2.4, 2.28, 7.76], "H109": [3.83, 3.4, 6.1]}}]}